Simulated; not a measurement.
{"formula": "ZnFe2O4", "space_group": "Fd-3m", "property": "the elastic constants, and the bulk, shear and Young's moduli", "method": {"name": "small strains, starting from the crystal as relaxed in BLYP", "program": "our DFT code", "run_in": "BLYP", "as_run": ["Our DFT code strained the relaxed crystal, in BLYP."], "in_general": "The cell is strained slightly along each independent direction, its atoms are relaxed, and the elastic constants are read from the stresses, in the ground state's own method and magnetic order. The moduli are Hill's means for a dense polycrystal at 0 K. They say how a perfect crystal gives at first, and nothing of when it yields or breaks. Our DFT code, VASP or ABINIT gives the forces and stresses, and our own scripts fit the constants to them. Outside our DFT code they also relax the atoms, and they correct VASP's stress for its cutoff."}, "notes": ["Our DFT code strained the relaxed crystal, in BLYP."], "values": {"bulk_modulus_in_GPa": 144, "shear_modulus_in_GPa": 58, "Young's_modulus_in_GPa": 153}, "structure": {"origin_choice": 2, "cell": {"a": 8.582}, "sites": [["Zn", "8a", 0.125, 0.125, 0.125], ["Fe", "16d", 0.5, 0.5, 0.5], ["O", "32e", 0.261, 0.261, 0.261]], "relaxed_in": "BLYP", "starting_structure": "a measured one from the Crystallography Open Database"}, "notes_on_the_results": {"notes": ["Elastic constants in GPa (atoms relaxed under strains of about 1%, averaged over magnetic domains): C₁₁ = 195, C₁₂ = 118, C₄₄ = 76.5.", "A polycrystal, by Hill's mean: bulk modulus 144 GPa, shear modulus 58.0 GPa, Young's modulus 153 GPa, Poisson's ratio 0.32."]}, "run_times": {"this_calculation": ["Our DFT code, BLYP relaxation in a fixed cell for the elastic constants, 5 runs (28 atoms, 968 k-points, spin-polarised): from 3.2 min (1 step) to 49 min (7 steps) on 16 vCPUs (Intel Xeon), summing to 2.4 h."]}}